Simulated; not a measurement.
{"property": "hyperfine couplings of a paramagnetic defect, as ESR and ENDOR would see them", "host": "β-Ga₂O₃", "formula": "Ga2O3", "defect": "Cl on a site of O next to N on a site of O", "symbol": "Cl_O–N_O", "charge": 1, "spin_S": "1/2", "lies_on": "site 1 of O's 3 kinds (3 Ga at a mean 1.91 Å in the crystal) and site 3 of O's 3 kinds (3 Ga at a mean 1.87 Å in the crystal)", "method": "Every coupling is calculated by DFT, and not measured, in the plane-wave PAW program VASP 6.6.1 (a patched build), with the tensors as in Szász, Hornos, Marsman and Gali (Phys. Rev. B 88, 075202). Each is under its method's name: the screened hybrid HSE06; DD-PBE0, an unscreened hybrid with a share of 1/ε∞ = 0.265 of exact exchange (with ε∞ from r²SCAN in our DFT code); the meta-GGA r²SCAN; or the GGA PBEsol. With less exact exchange a trapped carrier tends to spread further. The cell has 170 sites, on r²SCAN's lattice from our DFT code, with the Γ point alone, a cutoff of 405 eV and the PAW files Cl_GW, Ga_d_GW, N and O. The starting structure and the spin came from an earlier search over sites, shapes and spins, in r²SCAN and HSE06 in our DFT code. HSE06 relaxed it at that spin, aiming at forces under 0.05 eV/Å. Each method was then made self-consistent at that one structure and spin, from HSE06's orbitals. The contact term includes VASP's perturbative term for the core's polarisation at N and O, which VASP finds with a GGA's potential in every method. It leaves out the frozen core's polarisation at Cl and Ga. The calculation is scalar-relativistic, with no spin–orbit coupling, and so has no g shift and no orbital term. It has no vibrations either. Nuclear spins, moments and abundances are from EasySpin's table, after Stone (IAEA INDC(NDS)-0658 and 0650).", "lab_check": "For nuclei other than transition-metal guests' own, the method passed its check against 73 measured couplings of 45 centres: HSE06's median error in a coupling's size was 7%, with 65 within 30%. DD-PBE0's was 7%, r²SCAN's 10% and PBEsol's 19%. HSE06's median error in 16 measured quadrupole couplings' sizes was 8%, and 58 of 71 centres had the point group of their source's model. Signs weren't checked, and many of the measured values were read from abstracts or from others' tables. Another 8 measured centres have no finished calculation.", "known_error": "In tests in HSE06 on a few centres, the largest coupling of the atom with the most spin changed by up to 7% in a cell twice as large (5 centres, in SiC, AlN, Si₃N₄ and HfO₂), by up to 3% with a higher cutoff and finer grids (9 centres), and by under 1% when relaxed further (10). In the first two of those tests, weaker couplings changed by up to 11% and 6%. All of those were at the Γ point. For five more centres in smaller cells of InGaZnO₄, In₂O₃ and ZnO, three of them at a mean-value point, the higher cutoff and finer grids changed none by over 4%. In narrower gaps the spin reaches further, and the errors are larger: for Se⁺ in Si, in PBEsol, 512 sites on a mesh changed the nearest Si's coupling by about 20%, and a weaker one by over a factor of two. Each PAW file was tested on a few small radicals or free ions, against all-electron X2C in PySCF in the same functional, with the coupling's operator by our own code. Each isotope below has VASP's error in a for the worst test with s-like spin, and for the worst with pure p or d spin, whose a comes from polarisation alone, where there was such a test. Those errors are percentages of the all-electron HSE06 value, and a positive one lies on the side away from zero. With p or d spin, much of r²SCAN's and PBEsol's difference from HSE06 in a is this error in the core's treatment, so b and the atoms' spins compare the functionals more fairly. The field gradients weren't tested in that way. Quadrupole couplings of B, Zn, Ga, Ge and In may be somewhat off. Searching 61 defects again, with three times the random moves, found a lower state at 7 of their 183 stable charges (4%).", "definitions": "Couplings are for H = S·A·I, with the state's whole spin S, and include the sign of the isotope's magnetic moment. The isotropic part a is the contact term. The axial part b is half of the dipolar principal value of largest size, so an axial tensor has a + 2b along its axis and a − b across it. At g = 2, 28.0 MHz splits a line by 1 mT. Vzz is the electric field gradient's principal value of largest size, and η is |Vxx − Vyy|/|Vzz|. In the methods other than HSE06, b and Vzz are from the principal values whose axes lie nearest to HSE06's. An atom's spin is the net spin, in electrons, of all the space that is nearer to it than to any other atom, so a vacancy's is shared among its neighbours. The parts by angular momentum are those within its PAW sphere, which misses much of a diffuse orbital and can take in some of a neighbour's. Places are in Å from the defect's middle. They and the axes are in the Cartesian frame of the primitive cell below. A small v is a vacancy.", "structure_in_HSE06": {"in_words": "One Cl lies 0.38 Å from a 3-fold site of O, with 3 Ga at 2.28 to 2.41 Å and 5 O at 2.84 to 2.89 Å. One N lies on a 3-fold site of O, with 3 Ga at 1.89 to 1.93 Å. Those two atoms are 3.15 Å apart.", "atoms_as_element_x_y_z_spin": ["Cl 1.27 0.77 -0.53 0.00", "N -1.27 -0.77 0.53 0.89", "Ga -2.30 0.78 0.21 0.00", "Ga -2.30 -2.33 0.23 0.00", "Ga 0.59 -0.94 1.02 0.00", "Ga 0.30 0.75 -2.59 0.00", "Ga 0.54 2.43 1.02 0.00", "O -1.84 -0.77 3.14 0.05"]}, "spin_on_all_atoms_by_element": {"HSE06": {"Cl": 0.01, "Ga": -0.01, "N": 0.89, "O": 0.12}, "DD-PBE0": {"Cl": 0.01, "Ga": -0.01, "N": 0.89, "O": 0.12}, "r²SCAN": {"Cl": 0.01, "Ga": -0.02, "N": 0.87, "O": 0.14}, "PBEsol": {"Cl": 0.01, "Ga": -0.01, "N": 0.8, "O": 0.2}}, "isotopes": {"¹⁴N": {"I": "1", "γ/2π_MHz/T": 3.078, "Q_barn": 0.02044, "natural_abundance_percent": 99.632, "tests_on_radicals": {"with s-like spin": {"all_electron_a_in_HSE06_MHz": 127, "VASP's_error_percent": {"HSE06": 2, "r²SCAN": 13, "PBEsol": 5}}, "with pure p spin": {"all_electron_a_in_HSE06_MHz": 26.2, "VASP's_error_percent": {"HSE06": 6, "r²SCAN": 67, "PBEsol": 22}}, "VASP's_error_in_b_in_HSE06_percent": 3}}, "³⁵Cl": {"I": "3/2", "γ/2π_MHz/T": 4.177, "Q_barn": -0.0817, "natural_abundance_percent": 75.78, "tests_on_radicals": {"with s-like spin": {"all_electron_a_in_HSE06_MHz": 75.1, "VASP's_error_percent": {"HSE06": 2, "r²SCAN": -10, "PBEsol": 9}}, "with pure p spin": {"all_electron_a_in_HSE06_MHz": -17.0, "VASP's_error_percent": {"HSE06": -28, "r²SCAN": 82, "PBEsol": -97}}, "VASP's_error_in_b_in_HSE06_percent": 0}}, "⁶⁹Ga": {"I": "3/2", "γ/2π_MHz/T": 10.248, "Q_barn": 0.171, "natural_abundance_percent": 60.108, "tests_on_radicals": {"with s-like spin": {"all_electron_a_in_HSE06_MHz": 1783, "VASP's_error_percent": {"HSE06": -1, "r²SCAN": -3, "PBEsol": 0}}, "with pure p spin": {"all_electron_a_in_HSE06_MHz": -310, "VASP's_error_percent": {"HSE06": 22, "r²SCAN": 31, "PBEsol": 5}}, "VASP's_error_in_b_in_HSE06_percent": -2}}, "¹⁷O": {"I": "5/2", "γ/2π_MHz/T": -5.774, "Q_barn": -0.0256, "natural_abundance_percent": 0.038, "tests_on_radicals": {"with s-like spin": {"all_electron_a_in_HSE06_MHz": -275, "VASP's_error_percent": {"HSE06": 3, "r²SCAN": 15, "PBEsol": 6}}, "with pure p spin": {"all_electron_a_in_HSE06_MHz": -58.8, "VASP's_error_percent": {"HSE06": 5, "r²SCAN": 69, "PBEsol": 19}}, "VASP's_error_in_b_in_HSE06_percent": 2}}}, "about_the_shells": "No symmetry was imposed on the runs. The approximate point group has those of the crystal's operations that keep the nearby atoms within 0.07 Å (0.2 Å in a flexible network, if its bonds match), and the main spins and their couplings within 15%, in HSE06 or on a mesh if one was run. Spins and tensors are averaged over it, since the supercell and its k-point often have less symmetry than the defect. Where they split like nuclei by more than that, the group found is too low. A shell is the nuclei of one element that lie about as far from the defect's middle and whose principal values match within about 5% of the largest, by symmetry or by chance. Its values are their mean, and its place, neighbours and axis are those of one of them. Only the defect's own atoms, those with the most spin and the most strongly coupled are given, and none that lies nearly as close to the defect's image in the next cell. The values are for one frozen structure, whose spin can be gathered on fewer atoms than ESR finds. A real centre that hops or tunnels between like distortions shows their average, and one on another of the host's sites may differ.", "approximate_point_group": "C1", "shells": [{"nucleus": "¹⁴N", "count": 1, "role": "the defect's own and the one with the most spin in HSE06", "place_Å": "-1.27 -0.77 0.53", "neighbours": "3 Ga at 1.89 to 1.93 Å", "spin_on_each_atom": {"HSE06": 0.888, "DD-PBE0": 0.891, "r²SCAN": 0.871, "PBEsol": 0.798}, "spin_in_its_sphere_in_HSE06": {"s": 0.023, "p": 0.576}, "isotropic_a_MHz": {"HSE06": 34.1, "DD-PBE0": 34.4, "r²SCAN": 62.1, "PBEsol": 25.5}, "core's_part_of_a_in_HSE06_MHz": -42.1, "axial_b_MHz": {"HSE06": 41.5, "DD-PBE0": 41.6, "r²SCAN": 41.2, "PBEsol": 37.3}, "principal_values_in_HSE06_MHz": [117, -7.5, -7.32], "axis_of_b_in_HSE06": "-0.27 0.02 0.96", "quadrupole_coupling_eQVzz/h_MHz": {"HSE06": 4.16, "DD-PBE0": 4.19, "r²SCAN": 3.96, "PBEsol": 3.41}, "η_in_HSE06": 0.14}, {"nucleus": "³⁵Cl", "count": 1, "role": "the defect's own", "place_Å": "1.27 0.77 -0.53", "from_the_nearest_atom_with_the_most_spin_Å": 3.15, "neighbours": "3 Ga at 2.28 to 2.41 Å", "spin_on_each_atom": {"HSE06": 0.005, "DD-PBE0": 0.005, "r²SCAN": 0.005, "PBEsol": 0.006}, "spin_in_its_sphere_in_HSE06": {"p": 0.004}, "isotropic_a_MHz": {"HSE06": -0.03, "DD-PBE0": -0.01, "r²SCAN": -0.16, "PBEsol": -0.56}, "axial_b_MHz": {"HSE06": 1.35, "DD-PBE0": 1.33, "r²SCAN": 1.4, "PBEsol": 1.63}, "principal_values_in_HSE06_MHz": [2.67, -1.41, -1.35], "axis_of_b_in_HSE06": "0.81 0.52 -0.28", "quadrupole_coupling_eQVzz/h_MHz": {"HSE06": -14.7, "DD-PBE0": -14.7, "r²SCAN": -14.4, "PBEsol": -15.0}, "η_in_HSE06": 0.84}, {"nucleus": "⁶⁹Ga", "count": 1, "place_Å": "0.59 -0.94 1.02", "from_the_nearest_atom_with_the_most_spin_Å": 1.93, "neighbours": "1 N at 1.93 Å, 4 O at 1.93 to 2.12 Å and 1 Cl at 2.41 Å", "spin_on_each_atom": {"HSE06": -0.004, "DD-PBE0": -0.004, "r²SCAN": -0.006, "PBEsol": -0.003}, "spin_in_its_sphere_in_HSE06": {"s": -0.007, "p": -0.008, "d": 0.005}, "isotropic_a_MHz": {"HSE06": -127, "DD-PBE0": -128, "r²SCAN": -132, "PBEsol": -117}, "axial_b_MHz": {"HSE06": 1.98, "DD-PBE0": 2.02, "r²SCAN": 2.12, "PBEsol": 1.62}, "principal_values_in_HSE06_MHz": [-130, -128, -123], "axis_of_b_in_HSE06": "-0.29 -0.11 0.95", "quadrupole_coupling_eQVzz/h_MHz": {"HSE06": -30.1, "DD-PBE0": -30.3, "r²SCAN": -29.7, "PBEsol": -29.3}, "η_in_HSE06": 0.29}, {"nucleus": "⁶⁹Ga", "count": 1, "place_Å": "-2.30 0.78 0.21", "from_the_nearest_atom_with_the_most_spin_Å": 1.89, "neighbours": "3 O at 1.83 to 1.86 Å and 1 N at 1.89 Å", "spin_on_each_atom": {"HSE06": -0.001, "DD-PBE0": -0.001, "r²SCAN": -0.003, "PBEsol": 0.001}, "spin_in_its_sphere_in_HSE06": {"s": -0.007, "p": -0.01, "d": 0.009}, "isotropic_a_MHz": {"HSE06": -119, "DD-PBE0": -120, "r²SCAN": -126, "PBEsol": -108}, "axial_b_MHz": {"HSE06": 2.85, "DD-PBE0": 2.89, "r²SCAN": 3.09, "PBEsol": 2.7}, "principal_values_in_HSE06_MHz": [-123, -121, -114], "axis_of_b_in_HSE06": "-0.26 -0.01 0.97", "quadrupole_coupling_eQVzz/h_MHz": {"HSE06": 15.4, "DD-PBE0": 15.4, "r²SCAN": 15.2, "PBEsol": 15.5}, "η_in_HSE06": 0.31}, {"nucleus": "⁶⁹Ga", "count": 1, "place_Å": "-2.30 -2.33 0.23", "from_the_nearest_atom_with_the_most_spin_Å": 1.9, "neighbours": "3 O at 1.83 to 1.86 Å and 1 N at 1.90 Å", "spin_on_each_atom": {"HSE06": -0.002, "DD-PBE0": -0.002, "r²SCAN": -0.004, "PBEsol": 0.0}, "spin_in_its_sphere_in_HSE06": {"s": -0.007, "p": -0.01, "d": 0.009}, "isotropic_a_MHz": {"HSE06": -119, "DD-PBE0": -119, "r²SCAN": -126, "PBEsol": -109}, "axial_b_MHz": {"HSE06": 2.74, "DD-PBE0": 2.78, "r²SCAN": 2.94, "PBEsol": 2.55}, "principal_values_in_HSE06_MHz": [-123, -120, -113], "axis_of_b_in_HSE06": "-0.35 -0.06 0.93", "quadrupole_coupling_eQVzz/h_MHz": {"HSE06": 13.8, "DD-PBE0": 13.9, "r²SCAN": 13.7, "PBEsol": 14.0}, "η_in_HSE06": 0.26}, {"nucleus": "¹⁷O", "count": 1, "place_Å": "-1.84 -0.77 3.14", "from_the_nearest_atom_with_the_most_spin_Å": 2.67, "neighbours": "3 Ga at 1.84 to 1.97 Å", "spin_on_each_atom": {"HSE06": 0.054, "DD-PBE0": 0.053, "r²SCAN": 0.064, "PBEsol": 0.088}, "spin_in_its_sphere_in_HSE06": {"s": 0.003, "p": 0.046}, "isotropic_a_MHz": {"HSE06": -21.9, "DD-PBE0": -22.1, "r²SCAN": -25.0, "PBEsol": -19.4}, "core's_part_of_a_in_HSE06_MHz": 7.81, "axial_b_MHz": {"HSE06": -9.6, "DD-PBE0": -9.4, "r²SCAN": -11.3, "PBEsol": -14.5}, "principal_values_in_HSE06_MHz": [-41.1, -12.3, -12.2], "axis_of_b_in_HSE06": "-0.24 0.00 0.97", "quadrupole_coupling_eQVzz/h_MHz": {"HSE06": 5.45, "DD-PBE0": 5.46, "r²SCAN": 5.14, "PBEsol": 4.75}, "η_in_HSE06": 0.02}, {"nucleus": "¹⁷O", "count": 1, "place_Å": "-0.56 -0.81 -2.35", "from_the_nearest_atom_with_the_most_spin_Å": 2.97, "neighbours": "3 Ga at 1.80 to 1.95 Å", "spin_on_each_atom": {"HSE06": 0.019, "DD-PBE0": 0.019, "r²SCAN": 0.023, "PBEsol": 0.03}, "spin_in_its_sphere_in_HSE06": {"s": 0.001, "p": 0.016}, "isotropic_a_MHz": {"HSE06": -4.45, "DD-PBE0": -4.54, "r²SCAN": -5.48, "PBEsol": -2.87}, "core's_part_of_a_in_HSE06_MHz": 2.67, "axial_b_MHz": {"HSE06": -3.48, "DD-PBE0": -3.42, "r²SCAN": -4.2, "PBEsol": -5.04}, "principal_values_in_HSE06_MHz": [-11.4, -0.98, -0.97], "axis_of_b_in_HSE06": "-0.21 0.06 0.98", "quadrupole_coupling_eQVzz/h_MHz": {"HSE06": 6.38, "DD-PBE0": 6.37, "r²SCAN": 6.18, "PBEsol": 6.13}, "η_in_HSE06": 0.22}, {"nucleus": "⁶⁹Ga", "count": 1, "place_Å": "-0.90 0.76 3.55", "from_the_nearest_atom_with_the_most_spin_Å": 3.4, "neighbours": "4 O at 1.82 to 1.88 Å", "spin_on_each_atom": {"HSE06": -0.001, "DD-PBE0": -0.001, "r²SCAN": -0.001, "PBEsol": -0.001}, "spin_in_its_sphere_in_HSE06": {"p": -0.001}, "isotropic_a_MHz": {"HSE06": -6.92, "DD-PBE0": -6.78, "r²SCAN": -8.83, "PBEsol": -10.4}, "axial_b_MHz": {"HSE06": 0.39, "DD-PBE0": 0.39, "r²SCAN": 0.42, "PBEsol": 0.45}, "principal_values_in_HSE06_MHz": [-7.35, -7.27, -6.15], "axis_of_b_in_HSE06": "-0.05 0.38 0.93", "quadrupole_coupling_eQVzz/h_MHz": {"HSE06": 18.2, "DD-PBE0": 18.2, "r²SCAN": 17.6, "PBEsol": 17.5}, "η_in_HSE06": 0.72}], "agreement_between_methods": {"about": "Each is against HSE06. The overlap is 1 − Σ|s − s′|/Σ(|s| + |s′|) over all atoms, and is 1 where their spins are the same. The counts and the mean are over the shells above that have a principal value of 5 MHz or more in HSE06, and the mean is of the changes' sizes, in the principal value whose axis lies nearest to that of HSE06's largest. DD-PBE0 has nearly HSE06's share of exact exchange in this host, so their agreement is little test.", "DD-PBE0": {"overlap_of_the_atoms'_spins": 1.0, "shells_with_the_same_sign_of_a": "7 of 7", "same_strongest_shell": true, "mean_change_in_the_largest_principal_value_percent": 1}, "r²SCAN": {"overlap_of_the_atoms'_spins": 0.98, "shells_with_the_same_sign_of_a": "7 of 7", "same_strongest_shell": false, "mean_change_in_the_largest_principal_value_percent": 15}, "PBEsol": {"overlap_of_the_atoms'_spins": 0.91, "shells_with_the_same_sign_of_a": "7 of 7", "same_strongest_shell": true, "mean_change_in_the_largest_principal_value_percent": 17}}, "host_crystal": {"space_group": "C2/m", "primitive_cell_Å": ["0.0000 3.0398 0.0000", "-1.3888 0.0000 5.6410", "6.1283 -1.5199 0.0022"], "supercell_matrix": [[-2, -2, -1], [-4, 1, 0], [1, -1, -2]], "nearest_image_Å": 12.6}, "run_times": ["a rough start in PBEsol or PBEsol+U, an HSE06 relaxation, and the couplings in HSE06 and then in the three other methods, in VASP (170 atoms): 5,793 s on 32 vCPUs (AMD EPYC)."]}